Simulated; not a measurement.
{"formula": "CuVO3", "space_group": "Im-3", "property": "surface energy and work function", "of": {"face": "(2 1 1)", "terminations": ["O, with O at 0.62 Å, O at 0.89 Å and Cu2V2O2 at 1.13 Å beneath it as cut", "O, with O at 0.42 Å beneath it as cut"]}, "method": {"name": "r²SCAN on a slab", "program": "dft"}, "notes": ["The cut isn't flat, but goes round some atoms.", "The cut breaks 12.5 Cu–O (1.95 to 2.56 Å) and 12.5 V–O (1.90 Å) bonds per nm², besides 9.4 Cu–O (2.69 Å) contacts, for the two new faces together.", "The slab's two sides differ, so its energy and stress are their means, and any pair of numbers is in the order of the terminations.", "The slab is bare and stoichiometric. A learned potential (PET-OMat) chose its cut and starting positions, from which r²SCAN relaxed it, with its middle held.", "The remaining notes are on the crystal's structure and ground state.", "A real form can lie above another if it is made at high pressure or temperature. DFT can also misrank two forms, as r²SCAN puts rutile above anatase, and hcp Co above bcc.", "r²SCAN binds monovalent Cu in oxides too weakly against divalent Cu and the metal, by about 0.1 eV for each Cu atom in our test against measurement. So it makes Cu₂O unstable against CuO and Cu, though the real one is stable.", "Without a U, r²SCAN can turn an insulating oxide or halide with moments into a metal.", "r²SCAN can give a metal moments that are too large, or that the real one lacks, and can choose the wrong order."], "caution": "Some of these results are doubtful; see the notes after them.", "values": {"mean_surface_energy_J_per_m2": null, "work_function_eV": null}, "structure": {"cell": {"a": 7.217}, "sites": [["Cu", "2a", 0, 0, 0], ["Cu", "6b", 0, 0.5, 0.5], ["V", "8c", 0.25, 0.25, 0.25], ["O", "24g", 0, 0.1847, 0.3023]], "relaxed_in": "r²SCAN", "starting_structure": "a calculated one from the Materials Project", "slab": {"atoms": 80, "thickness_A": 11.8, "surface_cell": {"a": 6.25, "b": 10.21, "gamma": 90.0}}}, "ground_state": {"method": "r²SCAN", "program": "dft", "energy_above_hull_meV_per_atom": 76, "magnetic_order": "ferrimagnetic"}, "notes_on_the_results": {"notes": ["More than 3.5 Å below the face, neighbouring atoms move 0.5 Å against each other as the slab relaxes, so it may no longer be a piece of this crystal. So its figures are unreliable, and none is given as a value.", "The remaining notes are on the crystal's structure and ground state.", "The crystal lies 76 meV per atom above another structure of this formula, one from the Materials Project in space group R-3."], "on_the_method": {"known_error": "None applies, since it gives no value."}}, "run_times": {"this_property": ["The learned potential PET-OMat, first guess at the structure, which DFT may not use (20 atoms): 9 s on 4 vCPUs (Intel Xeon).", "The learned potential PET-OMat, screening and relaxations of candidate slabs, 4 runs: from 87 s (at most 96 atoms, 1 face) to 5.3 min (at most 140 atoms, 5 faces) on 16 vCPUs, summing to 13 min.", "r²SCAN relaxation in a fixed cell, 5 runs (spin-polarised, cell with vacuum): from 9.9 min (60 atoms, 36 k-points, 10 steps) to 17 min (60 atoms, 36 k-points, 12 steps) on 16 vCPUs, summing to 72 min.", "r²SCAN single point, 3 runs (spin-polarised, cell with vacuum): from 6.4 min (80 atoms, 54 k-points) to 8.8 min (100 atoms, 36 k-points) on 32 vCPUs (AMD EPYC), summing to 22 min.", "r²SCAN single point, 5 runs (spin-polarised): from 2.1 min (20 atoms, 1,053 k-points) to 9.2 min (60 atoms, 81 k-points, cell with vacuum) on 16 vCPUs (AMD EPYC), summing to 29 min.", "Together these used 42 vCPU-hours.", "These runs were for 5 cuts of its faces together."]}}